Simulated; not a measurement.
{"material": "amorphous Ca₀.₇Be₀.₃O₁ on GaN", "family": "amorphous insulators on GaN and silicon carbide", "design": {"channel": "GaN", "host": "Ca", "guest": "Be", "share": 0.3, "nitrogen": 0}, "what": "one cell of amorphous Ca₀.₇Be₀.₃O₁", "formula": "Be18Ca42O60", "method": "Quenched from the melt with the learned potential PET-MAD, which also gave the vibrations, and relaxed with its cell in r²SCAN (our DFT code). The gap with vibrations is from one snapshot, so its difference from the gap at rest is noisy. A gap is at Γ. It passes over one filled level for every 20 anions, and up to as many empty ones that are spread over fewer than ten atoms. The optical permittivity is from r²SCAN in VASP.", "check_against_measurements": {"summary": "Barriers for holes were compared with 18 photoemission values from three groups, mostly of simple oxides on GaN. A change of insulator within one group's values was 0.63 eV off, against 1.03 eV for predicting no change, but among the metal oxides alone it was hardly better than predicting no change. Barriers for electrons failed the same check (1.6 eV off, no better than no change), and oxynitrides, the interface's own dipole and the other properties are unchecked.", "properties": {"barrier for holes": {"bar": "missed, with an error in a change of 0.63 eV, where 0.5 was allowed and predicting no change gives 1.03", "least_change_taken_as_resolved": "0.65 eV"}}, "failed": {"barrier for electrons": "an error in a change of 1.63 eV, against a bar of 0.50 and 1.60 for predicting no change"}}, "known_limit": "Against 12 measured cases on GaN and SiC, ten of this method's conduction edges were within about 0.8 eV, as often high as low. MgO's was about 3 eV too low, and that of an oxide of Al and Ti 1.5 eV too high. So a change in the barrier for electrons between insulators was no better than predicting none.", "caveats": ["By our own rule, a cell is partly crystallised if its cations' strongest Bragg peak is over half a perfect crystal's. Glassy ones have 0.15 to 0.4 of it, and some lie between.", "The hybrid's gaps of these glasses can miss those of real films by about 2 eV either way. Silica's is 9.9 eV against a measured 8.9 (Afanas'ev and Stesmans, 2000), and MgO's barriers on GaN are 2.3 eV for holes and 0.1 for electrons, against a measured 1.2 and 2.8 (Supardan and colleagues, 2019)."], "quench_ps": 13.8, "partly_crystallised": false, "density_g_cm3": 2.591, "optical_permittivity_zz": 2.926, "gap_ev": {"r2scan": 2.833, "hse06": 3.766, "dielectric_dependent_pbe0": 5.254, "dielectric_dependent_pbe0_with_vibrations": 4.974}, "cations": {"Be": {"anions_around": 3.389, "median_bond_angstrom": 1.595}, "Ca": {"anions_around": 5.476, "median_bond_angstrom": 2.356}}, "largest_force_left_ev_angstrom": 0.038, "structure_from_learned_potential": {"lattice_angstrom": [[12.167, 0.0, 0.0], [0.0, 12.167, 0.0], [0.0, 0.0, 12.167]], "sites_fractional": [["Ca", 0.3234, 0.3264, 0.03], ["Be", 0.0147, 0.3334, 0.3202], ["Ca", 0.8945, 0.6242, 0.0852], ["Be", 0.6955, 0.705, 0.1156], ["Ca", 0.116, 0.1379, 0.2721], ["O", 0.4264, 0.0181, 0.6245], ["O", 0.3245, 0.2565, 0.4624], ["O", 0.0291, 0.2063, 0.6408], ["Ca", 0.0257, 0.0185, 0.6568], ["Ca", 0.8427, 0.8279, 0.2806], ["O", 0.5698, 0.7952, 0.6299], ["Ca", 0.6347, 0.3287, 0.8309], ["O", 0.4408, 0.389, 0.1719], ["O", 0.6599, 0.4938, 0.9006], ["Ca", 0.8895, 0.2658, 0.9799], ["Ca", 0.4973, 0.8983, 0.4971], ["O", 0.7209, 0.6001, 0.1886], ["Be", 0.5275, 0.3123, 0.2262], ["O", 0.617, 0.5489, 0.4865], ["Ca", 0.4039, 0.0935, 0.2091], ["O", 0.9752, 0.6594, 0.9218], ["O", 0.8397, 0.02, 0.3805], ["O", 0.569, 0.5485, 0.6964], ["Ca", 0.2233, 0.9268, 0.4388], ["O", 0.4845, 0.3244, 0.5974], ["O", 0.7223, 0.1187, 0.132], ["Ca", 0.6311, 0.6577, 0.344], ["O", 0.2433, 0.5345, 0.3037], ["Ca", 0.7012, 0.6795, 0.6011], ["O", 0.5453, 0.8385, 0.9385], ["O", 0.3515, 0.8691, 0.7589], ["Ca", 0.5458, 0.9177, 0.7657], ["Ca", 0.3957, 0.7112, 0.6823], ["O", 0.5168, 0.2109, 0.2994], ["O", 0.9999, 0.4526, 0.2812], ["O", 0.6091, 0.7922, 0.1555], ["O", 0.0989, 0.28, 0.3962], ["O", 0.4964, 0.0722, 0.8793], ["Be", 0.3657, 0.2955, 0.5734], ["Ca", 0.9338, 0.1861, 0.4725], ["O", 0.3064, 0.6253, 0.8458], ["Ca", 0.7559, 0.939, 0.5271], ["Ca", 0.1503, 0.6774, 0.9481], ["Ca", 0.6158, 0.6744, 0.9048], ["Ca", 0.8503, 0.7938, 0.8623], ["Ca", 0.4985, 0.1675, 0.7045], ["Be", 0.6853, 0.5286, 0.7643], ["Be", 0.4872, 0.1918, 0.9425], ["Ca", 0.8721, 0.5104, 0.8599], ["O", 0.8968, 0.4336, 0.0611], ["O", 0.2085, 0.9935, 0.6249], ["Ca", 0.5948, 0.4693, 0.0757], ["O", 0.7641, 0.244, 0.4939], ["Be", 0.4124, 0.0329, 0.9934], ["O", 0.274, 0.4076, 0.8384], ["O", 0.0556, 0.0398, 0.4413], ["Ca", 0.6737, 0.0516, 0.9484], ["Be", 0.8213, 0.0233, 0.7681], ["O", 0.2984, 0.9821, 0.9576], ["O", 0.3356, 0.8198, 0.5426], ["O", 0.1986, 0.7764, 0.3369], ["O", 0.25, 0.7542, 0.0845], ["Be", 0.6596, 0.2238, 0.1043], ["Be", 0.2712, 0.5157, 0.899], ["O", 0.4028, 0.1609, 0.039], ["Be", 0.9636, 0.9976, 0.3658], ["Ca", 0.3302, 0.5874, 0.1487], ["O", 0.2158, 0.5092, 0.0168], ["O", 0.4685, 0.9563, 0.0948], ["O", 0.399, 0.5658, 0.5648], ["Ca", 0.8925, 0.0912, 0.1697], ["Ca", 0.1811, 0.1789, 0.5415], ["O", 0.4462, 0.2851, 0.8519], ["Ca", 0.117, 0.3096, 0.7729], ["O", 0.8312, 0.1291, 0.8633], ["Ca", 0.3482, 0.8604, 0.221], ["Be", 0.5493, 0.8663, 0.0611], ["O", 0.7576, 0.4281, 0.7183], ["Ca", 0.0837, 0.6178, 0.3269], ["Ca", 0.3304, 0.6615, 0.4159], ["Ca", 0.3582, 0.8124, 0.9373], ["O", 0.6322, 0.069, 0.5048], ["Ca", 0.1129, 0.8446, 0.1859], ["O", 0.19, 0.272, 0.1556], ["Be", 0.9375, 0.0619, 0.9037], ["Be", 0.5156, 0.7022, 0.1633], ["O", 0.6712, 0.2097, 0.687], ["Be", 0.5232, 0.5536, 0.5706], ["O", 0.9837, 0.9577, 0.2486], ["Be", 0.3253, 0.9188, 0.6364], ["O", 0.6567, 0.3249, 0.1868], ["O", 0.8367, 0.063, 0.6378], ["O", 0.3979, 0.9839, 0.3642], ["O", 0.9571, 0.3484, 0.841], ["Ca", 0.6596, 0.3774, 0.5666], ["Ca", 0.8238, 0.413, 0.2268], ["O", 0.9753, 0.7176, 0.2174], ["Ca", 0.1887, 0.1049, 0.0296], ["O", 0.2299, 0.2051, 0.8774], ["O", 0.9509, 0.968, 0.8198], ["O", 0.7568, 0.647, 0.7748], ["O", 0.6125, 0.2351, 0.9873], ["Ca", 0.858, 0.2551, 0.712], ["O", 0.2241, 0.0113, 0.2026], ["O", 0.7303, 0.9401, 0.8023], ["Be", 0.3162, 0.2825, 0.8149], ["O", 0.5, 0.6281, 0.0649], ["O", 0.7627, 0.7322, 0.016], ["Be", 0.7101, 0.1511, 0.5777], ["Ca", 0.6974, 0.1548, 0.3378], ["Ca", 0.081, 0.4173, 0.1122], ["O", 0.9296, 0.2452, 0.269], ["Ca", 0.4598, 0.134, 0.4565], ["Ca", 0.2948, 0.0477, 0.7904], ["Ca", 0.4076, 0.4538, 0.7208], ["Ca", 0.275, 0.358, 0.3173], ["O", 0.7474, 0.7753, 0.4314], ["O", 0.9907, 0.1055, 0.0108], ["O", 0.297, 0.2656, 0.6789], ["O", 0.4522, 0.6974, 0.2724]]}, "structure_after_r2scan": {"lattice_angstrom": [[12.348, 0.041, -0.083], [0.041, 12.158, 0.226], [-0.083, 0.226, 11.982]], "sites_fractional": [["Ca", 0.3233, 0.3238, 0.0247], ["Be", 0.0178, 0.3345, 0.3019], ["Ca", 0.8946, 0.6217, 0.0949], ["Be", 0.6992, 0.7054, 0.1194], ["Ca", 0.1127, 0.1368, 0.2689], ["O", 0.4304, 0.0151, 0.6229], ["O", 0.3229, 0.2471, 0.4524], ["O", 0.0305, 0.2167, 0.6425], ["Ca", 0.0311, 0.0269, 0.66], ["Ca", 0.8507, 0.8296, 0.2982], ["O", 0.5553, 0.7779, 0.6443], ["Ca", 0.6283, 0.3379, 0.8299], ["O", 0.4395, 0.389, 0.1656], ["O", 0.6604, 0.4973, 0.9069], ["Ca", 0.8813, 0.2548, 0.9894], ["Ca", 0.4908, 0.8865, 0.5007], ["O", 0.7201, 0.596, 0.1921], ["Be", 0.5251, 0.3073, 0.2186], ["O", 0.6161, 0.56, 0.4906], ["Ca", 0.3991, 0.089, 0.2094], ["O", 0.9745, 0.6553, 0.9287], ["O", 0.8404, 0.0268, 0.3844], ["O", 0.5745, 0.5268, 0.7003], ["Ca", 0.2199, 0.9268, 0.4384], ["O", 0.4845, 0.3147, 0.5833], ["O", 0.7265, 0.1184, 0.1268], ["Ca", 0.6325, 0.6671, 0.3442], ["O", 0.2512, 0.533, 0.3087], ["Ca", 0.6992, 0.6845, 0.6045], ["O", 0.5573, 0.8467, 0.9426], ["O", 0.353, 0.87, 0.7649], ["Ca", 0.5421, 0.9141, 0.7642], ["Ca", 0.38, 0.7095, 0.6899], ["O", 0.5155, 0.2028, 0.2919], ["O", 0.0038, 0.4539, 0.2564], ["O", 0.6122, 0.7879, 0.1614], ["O", 0.0977, 0.2835, 0.3872], ["O", 0.4952, 0.0687, 0.8761], ["Be", 0.3658, 0.2912, 0.562], ["Ca", 0.9335, 0.1967, 0.4727], ["O", 0.2973, 0.6318, 0.8486], ["Ca", 0.7557, 0.9503, 0.5406], ["Ca", 0.1483, 0.6791, 0.9499], ["Ca", 0.6193, 0.6802, 0.9019], ["Ca", 0.8518, 0.7909, 0.8609], ["Ca", 0.5142, 0.1627, 0.697], ["Be", 0.691, 0.5279, 0.7714], ["Be", 0.4867, 0.1885, 0.9361], ["Ca", 0.8737, 0.5057, 0.8701], ["O", 0.8803, 0.4308, 0.0546], ["O", 0.212, 0.9998, 0.6286], ["Ca", 0.5943, 0.4774, 0.08], ["O", 0.7654, 0.2577, 0.4866], ["Be", 0.4139, 0.0307, 0.9952], ["O", 0.2778, 0.4101, 0.8366], ["O", 0.0529, 0.0472, 0.4535], ["Ca", 0.6724, 0.0472, 0.9425], ["Be", 0.8234, 0.0276, 0.7636], ["O", 0.3009, 0.9806, 0.9615], ["O", 0.3288, 0.8227, 0.548], ["O", 0.1976, 0.7739, 0.3392], ["O", 0.2443, 0.7521, 0.0879], ["Be", 0.6569, 0.2201, 0.0985], ["Be", 0.2681, 0.5174, 0.8962], ["O", 0.4052, 0.1583, 0.0358], ["Be", 0.9633, 0.0024, 0.379], ["Ca", 0.332, 0.5827, 0.1472], ["O", 0.2139, 0.5061, 0.0152], ["O", 0.4674, 0.9503, 0.0996], ["O", 0.4034, 0.5704, 0.5697], ["Ca", 0.8896, 0.082, 0.1777], ["Ca", 0.1792, 0.1848, 0.5403], ["O", 0.4454, 0.2806, 0.84], ["Ca", 0.1193, 0.3158, 0.7711], ["O", 0.8312, 0.1238, 0.8656], ["Ca", 0.3422, 0.8567, 0.2223], ["Be", 0.5539, 0.8677, 0.0668], ["O", 0.7677, 0.4296, 0.7291], ["Ca", 0.0903, 0.6095, 0.3161], ["Ca", 0.3312, 0.6579, 0.4162], ["Ca", 0.3631, 0.8105, 0.9453], ["O", 0.6361, 0.0819, 0.5134], ["Ca", 0.1083, 0.8465, 0.1878], ["O", 0.1869, 0.2678, 0.1452], ["Be", 0.9356, 0.055, 0.9077], ["Be", 0.5141, 0.7038, 0.1633], ["O", 0.6792, 0.222, 0.6887], ["Be", 0.5266, 0.5609, 0.5783], ["O", 0.9893, 0.9557, 0.2667], ["Be", 0.3244, 0.9216, 0.6396], ["O", 0.6529, 0.3198, 0.1812], ["O", 0.8405, 0.0816, 0.6352], ["O", 0.3974, 0.9772, 0.3654], ["O", 0.9709, 0.344, 0.8616], ["Ca", 0.6589, 0.3835, 0.5695], ["Ca", 0.8207, 0.4073, 0.2231], ["O", 0.9714, 0.7208, 0.2244], ["Ca", 0.1865, 0.1012, 0.0255], ["O", 0.2323, 0.2046, 0.871], ["O", 0.9473, 0.9655, 0.8193], ["O", 0.7576, 0.6474, 0.7774], ["O", 0.6096, 0.2276, 0.9794], ["Ca", 0.8632, 0.2619, 0.721], ["O", 0.2202, 0.0088, 0.2054], ["O", 0.7298, 0.9425, 0.7784], ["Be", 0.3161, 0.2831, 0.8075], ["O", 0.4956, 0.6368, 0.0612], ["O", 0.765, 0.7339, 0.0181], ["Be", 0.7202, 0.1627, 0.5799], ["Ca", 0.6946, 0.1601, 0.339], ["Ca", 0.0705, 0.4064, 0.0788], ["O", 0.9336, 0.2454, 0.2553], ["Ca", 0.4611, 0.1294, 0.4549], ["Ca", 0.3054, 0.0506, 0.7906], ["Ca", 0.4074, 0.4418, 0.7092], ["Ca", 0.2682, 0.3549, 0.3082], ["O", 0.741, 0.7866, 0.4425], ["O", 0.9892, 0.0919, 0.0174], ["O", 0.2939, 0.2787, 0.6688], ["O", 0.451, 0.6971, 0.2723]]}, "run_times": ["r²SCAN and HSE06 on the channel's crystal in our DFT code (4 atoms): 11 s on 16 vCPUs (Intel Xeon).", "melt, quench and vibrations of the glass with PET-MAD, 6 runs (120 atoms): 2,843 to 2,996 s each on 4 vCPUs (AMD EPYC).", "r²SCAN relaxation of the glass in our DFT code, 6 runs (120 atoms): 212 to 1,113 s each on 16 vCPUs (AMD EPYC, Intel Xeon).", "levels of the glass in our DFT code, once with HSE06 and twice with dielectric-dependent PBE0, 6 runs (120 atoms): 263 to 553 s each on 16 vCPUs (AMD EPYC, Intel Xeon).", "melt and quench of the insulator on the channel with PET-MAD, 10 runs (303 atoms): 1,235 to 3,299 s each on 16 vCPUs (AMD EPYC).", "r²SCAN relaxation of the stack in our DFT code, 10 runs (393 atoms): 587 to 1,064 s each on 16 vCPUs (AMD EPYC, Intel Xeon)."]}